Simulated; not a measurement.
{"material": "amorphous Al₄₉Si₃₂Hf₁₉ oxynitride with 20% N", "family": "amorphous high-κ oxides", "design": {"base": "Al", "second": "Si", "second_percent": 32, "third": "Hf", "third_percent": 19, "fourth": null, "fourth_percent": 0, "nitrogen": 20}, "nominal_atomic_percent": {"Al": 18.88, "Hf": 7.32, "N": 12.29, "O": 49.18, "Si": 12.33}, "method": "One cell of this glass, which learned potentials quenched from the melt and DFT then relaxed. One cell's values scatter about the glass's. Springs kept the hot anions from pairing. So fast a quench leaves more disorder than a real glass has, and the composition may really crystallise or unmix. VASP then calculated the cells in r²SCAN+rVV10 at one k-point, without spin. A cell counts as relaxed if no force is over 0.15 eV/Å. A learned potential proposes how the ions follow a strain or a field, and directions in which it slides are pinned. That can leave one cell's modulus a fifth too high. The moduli are Voigt's averages, an upper bound. Neighbours are counted within 1.32 times the cation's usual distance to its three nearest anions, and their means are over the cations. The mean bond length averages each kind of bond's median. The formation energy is from the elements' crystals and molecules, whose runs had their own cutoff and k-meshes, with no correction. The electrons' responses are plain r²SCAN's. The spectrum is of independent electrons on a finer mesh, with the empty bands raised by HSE06's shift. Tauc's line is fitted where α is 30,000 to 200,000 per cm, and no gap is given where it ends well below the cells' lowest transitions. The index is at 633 nm, from ε∞ in a finite field, with that spectrum's dispersion.", "check_against_measurements": {"summary": "Against measurements on dense films and bulk glasses of oxides and oxynitrides, this method's mean error, and its root-mean-square error in a change, were: density 1% low and 5% (45 cases); Young's modulus 18% low and 21% (29 cases); index 1% high and 3% (34 cases); dielectric constant κ 3% low and 37% (76 cases); Tauc gap 13% low and 23% (31 cases, and 1 with no value). Over amorphous materials of all sorts, they were 1% high and 2% for 50 bond lengths, and 1% high and 13% for 53 coordination numbers. No formation energy or thermal conductivity was compared.", "properties": {"density": {"bar": "met", "least_change_taken_as_resolved": "12%"}, "Young's modulus": {"bar": "missed, with an error in a change of 21% (23% among films), against a bar of 11% and 64% for predicting no change", "least_change_taken_as_resolved": "26%"}, "refractive index": {"bar": "missed, with an error in a change of 4.1% among films, against a bar of 3.5% and 19% for predicting no change", "least_change_taken_as_resolved": "7%"}, "dielectric constant κ": {"bar": "missed, with an error in a change of 37% (45% among films), against a bar of 15% and 90% for predicting no change", "least_change_taken_as_resolved": "57%"}, "Tauc gap": {"bar": "missed, with an error in a change of 23%, against a bar of 9% and 39% for predicting no change", "least_change_taken_as_resolved": "26%"}, "mean bond length": {"bar": "missed, with an error in a change of 2.7% among films, against a bar of 2% and 22% for predicting no change", "least_change_taken_as_resolved": "4%"}, "mean coordination number": {"bar": "missed, with an error in a change of 13% (15% among films), against a bar of 10% and 69% for predicting no change", "least_change_taken_as_resolved": "17%"}}}, "atoms_in_the_cell": {"Al": 20, "Hf": 7, "N": 12, "O": 50, "Si": 12}, "density_g_per_cm3": 4.547, "youngs_modulus_gpa": 161.308, "mean_coordination": 4.513, "mean_bond_length_angstrom": 1.845, "formation_energy_ev_per_atom": -2.82, "static_dielectric_constant": 10.563, "refractive_index": 1.849, "tauc_gap_ev": 4.538, "bulk_modulus_gpa": 122.773, "shear_modulus_gpa": 62.961, "electronic_dielectric_constant": 3.338, "hse06_gap_between_levels_at_gamma_ev": 4.352, "failures": [], "structure_from_the_learned_potential": {"cubic_cell_side_angstrom": 10.427, "positions_angstrom": {"Al": [[1.795, 8.244, 4.071], [9.758, 6.461, 4.587], [9.516, 2.311, 0.263], [2.657, 3.06, 7.503], [5.796, 3.746, 7.899], [5.665, 4.412, 2.456], [6.336, 0.87, 8.327], [4.769, 7.244, 3.32], [3.159, 5.656, 8.632], [10.364, 2.16, 5.327], [2.318, 5.333, 4.648], [7.814, 5.705, 7.21], [3.958, 10.018, 1.949], [9.023, 10.362, 9.553], [0.486, 4.605, 6.822], [8.868, 2.736, 7.938], [8.794, 10.37, 6.715], [6.642, 0.286, 0.756], [3.572, 10.404, 9.077], [7.549, 7.722, 1.587]], "Hf": [[2.372, 5.843, 1.554], [6.404, 1.813, 3.557], [9.511, 9.943, 3.48], [6.711, 8.334, 8.766], [6.87, 7.991, 5.108], [4.169, 8.551, 6.686], [4.072, 2.494, 10.189]], "N": [[2.334, 1.649, 2.775], [6.147, 7.853, 6.957], [5.55, 1.134, 9.955], [0.503, 10.119, 1.912], [7.723, 10.061, 8.227], [9.992, 8.813, 9.967], [1.61, 4.58, 8.324], [3.086, 6.547, 10.207], [3.055, 0.37, 0.532], [4.76, 3.011, 3.233], [4.817, 0.089, 7.448], [3.85, 6.578, 7.211]], "O": [[9.031, 3.331, 1.583], [7.214, 3.805, 3.304], [4.289, 8.273, 1.618], [9.085, 8.434, 2.079], [6.018, 4.153, 0.696], [6.127, 4.897, 6.614], [1.185, 2.982, 6.328], [10.279, 6.166, 9.69], [0.053, 8.077, 4.253], [2.753, 9.654, 3.427], [1.146, 7.496, 1.66], [0.534, 7.517, 7.651], [9.287, 5.551, 3.208], [1.087, 4.652, 0.721], [9.597, 1.441, 8.926], [8.265, 9.483, 5.245], [6.583, 7.704, 3.042], [5.927, 1.175, 5.313], [4.822, 8.628, 4.736], [9.724, 3.204, 4.16], [0.016, 9.919, 7.02], [3.29, 3.621, 1.165], [8.151, 0.853, 3.211], [7.043, 4.93, 8.826], [2.469, 9.354, 8.087], [0.747, 5.649, 5.417], [8.311, 6.565, 5.642], [2.774, 6.831, 3.745], [2.129, 8.635, 5.788], [7.782, 6.168, 0.827], [2.88, 1.767, 8.725], [3.185, 0.999, 5.373], [8.303, 0.863, 0.498], [4.585, 5.809, 2.251], [5.717, 6.739, 10.052], [7.035, 2.475, 7.941], [2.214, 4.333, 3.249], [9.152, 4.413, 7.077], [4.441, 2.689, 6.899], [4.285, 4.127, 8.848], [6.967, 8.976, 0.443], [9.049, 1.683, 6.385], [0.643, 0.634, 4.589], [5.58, 0.359, 2.248], [5.372, 6.23, 4.716], [3.494, 4.609, 5.68], [4.609, 8.811, 9.427], [0.782, 1.95, 0.491], [9.614, 3.698, 9.463], [8.395, 7.169, 8.324]], "Si": [[0.464, 4.683, 9.687], [4.725, 5.637, 6.079], [4.341, 7.58, 0.071], [4.588, 1.219, 6.209], [3.183, 3.112, 2.713], [1.595, 0.891, 1.319], [0.092, 8.633, 1.173], [9.924, 7.481, 8.916], [8.896, 3.988, 3.011], [1.225, 8.913, 7.149], [2.239, 0.66, 4.11], [6.704, 5.397, 10.356]]}}, "structure_relaxed_by_dft": {"cubic_cell_side_angstrom": 10.416, "positions_angstrom": {"Al": [[1.791, 8.242, 4.052], [9.748, 6.458, 4.589], [9.503, 2.311, 0.256], [2.644, 3.04, 7.513], [5.787, 3.738, 7.891], [5.658, 4.409, 2.458], [6.326, 0.864, 8.325], [4.759, 7.244, 3.319], [3.167, 5.64, 8.626], [10.35, 2.157, 5.316], [2.312, 5.338, 4.648], [7.808, 5.681, 7.192], [3.961, 10.0, 1.951], [9.031, 10.357, 9.534], [0.489, 4.594, 6.819], [8.854, 2.732, 7.922], [8.774, 10.356, 6.698], [6.659, 0.284, 0.776], [3.559, 10.395, 9.072], [7.549, 7.716, 1.59]], "Hf": [[2.375, 5.834, 1.565], [6.398, 1.818, 3.556], [9.5, 9.937, 3.481], [6.727, 8.307, 8.771], [6.856, 7.974, 5.097], [4.166, 8.553, 6.691], [4.093, 2.482, 10.202]], "N": [[2.31, 1.659, 2.776], [6.135, 7.872, 6.956], [5.566, 1.131, 9.961], [0.514, 10.106, 1.907], [7.716, 10.046, 8.22], [9.972, 8.794, 9.949], [1.617, 4.553, 8.325], [3.07, 6.539, 10.198], [3.062, 0.378, 0.538], [4.749, 3.007, 3.224], [4.8, 0.103, 7.453], [3.843, 6.569, 7.198]], "O": [[9.01, 3.338, 1.567], [7.207, 3.814, 3.301], [4.276, 8.256, 1.619], [9.075, 8.441, 2.081], [6.019, 4.141, 0.702], [6.121, 4.892, 6.605], [1.183, 2.969, 6.322], [10.28, 6.153, 9.673], [0.052, 8.065, 4.251], [2.749, 9.649, 3.411], [1.15, 7.491, 1.674], [0.539, 7.496, 7.63], [9.281, 5.557, 3.2], [1.076, 4.652, 0.742], [9.594, 1.444, 8.901], [8.256, 9.471, 5.226], [6.574, 7.7, 3.034], [5.917, 1.177, 5.308], [4.81, 8.616, 4.73], [9.716, 3.197, 4.141], [0.004, 9.899, 7.017], [3.282, 3.632, 1.162], [8.136, 0.853, 3.196], [7.034, 4.926, 8.809], [2.461, 9.336, 8.082], [0.741, 5.639, 5.414], [8.295, 6.553, 5.633], [2.775, 6.827, 3.741], [2.124, 8.637, 5.77], [7.784, 6.175, 0.81], [2.889, 1.759, 8.73], [3.175, 1.004, 5.37], [8.313, 0.86, 0.494], [4.581, 5.803, 2.25], [5.704, 6.719, 10.04], [7.024, 2.469, 7.93], [2.201, 4.337, 3.254], [9.146, 4.399, 7.064], [4.429, 2.697, 6.898], [4.287, 4.122, 8.855], [6.958, 8.963, 0.45], [9.032, 1.679, 6.365], [0.634, 0.629, 4.582], [5.576, 0.356, 2.256], [5.378, 6.228, 4.711], [3.488, 4.599, 5.664], [4.605, 8.8, 9.413], [0.779, 1.952, 0.482], [9.595, 3.698, 9.449], [8.389, 7.145, 8.296]], "Si": [[0.469, 4.668, 9.687], [4.717, 5.627, 6.067], [4.331, 7.569, 0.068], [4.577, 1.224, 6.208], [3.165, 3.117, 2.712], [1.592, 0.894, 1.311], [0.095, 8.627, 1.171], [9.915, 7.462, 8.897], [8.886, 3.993, 3.0], [1.223, 8.899, 7.13], [2.232, 0.664, 4.103], [6.704, 5.385, 10.343]]}}, "run_times": ["melt and quench on the learned potential PET-MAD-S 1.6 (with VASP's single points, to correct its pressure), 6 runs (96 to 101 atoms): 10,241 to 10,900 s each on 4 vCPUs (AMD EPYC).", "r²SCAN+rVV10 relaxation in VASP, 6 runs (96 to 101 atoms): 216 to 3,542 s each on 16 vCPUs (AMD EPYC, Intel Xeon).", "r²SCAN response to a field in VASP, 4 runs (96 to 101 atoms): 949 to 1,003 s each on 16 vCPUs (AMD EPYC).", "r²SCAN+rVV10 force constants in VASP, 4 runs (96 to 101 atoms): 590 to 704 s each on 16 vCPUs (AMD EPYC, Intel Xeon).", "r²SCAN+rVV10 elastic constants in VASP, 6 runs (96 to 101 atoms): 551 to 1,048 s each on 16 vCPUs (AMD EPYC, Intel Xeon).", "HSE06 levels in VASP, 4 runs (96 to 101 atoms): 135 to 229 s each on 16 vCPUs (AMD EPYC).", "r²SCAN optical spectrum in VASP, 4 runs (96 to 101 atoms): 292 to 670 s each on 16 vCPUs (AMD EPYC, Intel Xeon)."]}